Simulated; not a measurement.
{"formula": "CaCoF5", "space_group": "C2/m", "property": "relaxed structure and formation energy", "method": {"name": "r²SCAN+U (U = 2.3 eV on Co)", "program": "dft", "known_error": "On oxides and halides with a U in our tests, it missed measured formation enthalpies by 0.03 eV per atom and volumes by 1% on average. Its competing phases and elements may have used any of our builds. Put on one zero, their energies agreed within 0.13 meV per atom in nine of ten, but about one magnetic run in fifty ended in another state."}, "notes": ["The hull is built from a list of measured and predicted phases of these elements, in the same method. Most of those were relaxed by a learned potential and then loosely by DFT, which in a few left the potential's cell as it was.", "The energies of the metals with a U, and of O₂, F₂ and Cl₂, each have a shift that is fitted to measured formation enthalpies.", "In our tests on fluorides of Cr and Co, the method favoured the metal's higher valence by about 0.2 eV per metal atom, which bears on the energy above the hull.", "A label such as F1 counts that element's sites, in the structure's order.", "The formation energy is relative to fcc Ca, Co's fitted energy and F₂'s fitted energy.", "Its gap is called direct or indirect in the zone of the magnetic cell, which is twice as large as the crystal's primitive cell and folds its bands.", "In our tests on five chlorides and bromides, the gap in r²SCAN with a U was up to 1.5 eV too narrow. We have tested no fluoride, whose gap may be several eV too narrow.", "r²SCAN+U can choose the wrong magnetic order, or give one to a crystal that really has none."], "caution": "Some of these results are doubtful; see the notes after them.", "values": {"formation_energy_eV_per_atom": -3.032, "energy_above_hull_meV_per_atom": 23, "band_gap_eV": 2.86, "gap_is_direct": false, "least_direct_gap_eV": 2.91, "density_g_per_cm3": 3.17, "volume_Å3_per_atom": 14.52, "magnetic_order": "antiferromagnetic", "kind_of_order_is_decided_in_this_method": true, "net_moment_μB_per_formula_unit": 0.0, "dimensions_of_bonding": 3, "is_polar": false, "nearest_neighbours_Å": {"Co–F": 1.84, "Ca–F": 2.22}, "neighbours": {"Ca": "6 F (2 at 2.22 and 4 at 2.33 Å) [CaF₆ octahedron, angles 68 to 112°]", "Co": "6 F (2 at 1.84, 2 at 1.93 and 2 at 1.95 Å) [CoF₆ octahedron]", "F1": "2 Co at 1.93 Å (180° apart)", "F2": "1 Co at 1.84 Å and 1 Ca at 2.22 Å", "F3": "1 Co at 1.95 Å and 2 Ca at 2.33 Å"}, "shortest_distances_of_other_pairs_Å": {"Ca–Co": 3.78, "Ca–Ca": 3.85, "Co–Co": 3.85}, "lowest_mixture_of_other_formulas": [{"formula": "CoF3", "space_group": "C2/c", "share_of_atoms": 0.571, "formation_energy_eV_per_atom": -2.131}, {"formula": "CaF2", "space_group": "Fm-3m", "share_of_atoms": 0.429, "formation_energy_eV_per_atom": -4.259, "structure_is_from": "the Materials Project"}], "energy_above_that_mixture_meV_per_atom": 11}, "structure": {"cell": {"a": 10.335, "b": 3.854, "c": 6.507, "beta": 128.34}, "sites": [["Ca", "2a", 0, 0, 0], ["Co", "2d", 0, 0.5, 0.5], ["F", "2c", 0, 0, 0.5], ["F", "4i", 0.2735, 0, 0.2902], ["F", "4i", 0.4889, 0, 0.1891]], "relaxed_in": "r²SCAN+U (U = 2.3 eV on Co)", "before_relaxation": {"source": "a calculated one from the Open Quantum Materials Database", "space_group": "Cm", "cell": {"a": 9.065, "b": 3.85, "c": 5.698, "beta": 122.55}, "sites": [["Ca", "2a", 0, 0, 0], ["Co", "2a", 0.4998, 0, 0.4853], ["F", "2a", 0.0013, 0, 0.4588], ["F", "2a", 0.2803, 0, 0.1646], ["F", "2a", 0.4114, 0, 0.7244], ["F", "2a", 0.5969, 0, 0.252], ["F", "2a", 0.7174, 0, 0.7966]]}}, "notes_on_the_results": {"notes": ["DFT reaches this structure both by itself and after a learned potential has taken the relaxation's first steps. No distortion of lower symmetry was looked for, except any that an order of spins or orbitals brings, so the crystal may be unstable against one.", "The crystal's relaxation began in space group Cm with 7 atoms in the primitive cell, and ended within 0.03 Å of the higher symmetry of space group C2/m.", "Through its 6 F, Ca shares edges with 2 Ca, and corners with 6 Co. Through its 6 F, Co shares corners with 6 Ca and 2 Co (Co–F–Co 180°).", "The crystal lies 23 meV per atom above another structure of this formula, one from OQMD in space group C2/c. That structure has a formation energy of −3.055 eV per atom and 14.2 Å³ per atom, and is listed with 14 atoms in its primitive cell. On its own mesh of k-points, that structure's gap is 2.6 eV in r²SCAN+U (a full calculation may find another magnetic order, and a gap that differs by about 1 eV).", "Occupations of the d shells' natural orbitals, out of 1 for each spin, with U = 2.3 eV on Co: Co, majority 1.00, 0.99 × 4 and minority 1.00, 0.30, 0.18, 0.12 × 2.", "The electrons with a U may settle in several states, and this is the lowest that a search found in this cell."]}, "run_times": {"relaxation_and_ground_state": ["The learned potential PET-OMat, first guess at the structure, which DFT may not use (7 atoms): 9 s on 4 vCPUs (AMD EPYC).", "r²SCAN+U single point, 14 runs: from 7 s (7 atoms, 96 k-points, light settings) to 26 s (7 atoms, 360 k-points, spin-polarised, light settings) on 4 vCPUs (Intel Xeon), summing to 3.5 min.", "r²SCAN+U single point, 5 runs (14 atoms, spin-polarised, light settings): from 7 s (54 k-points) to 17 s (64 k-points) on 16 vCPUs, summing to 58 s.", "r²SCAN+U search for the lowest filling of the orbitals, 3 runs (spin-polarised, light settings): from 11 s (14 atoms, 18 k-points) to 25 s (7 atoms, 30 k-points) on 4 vCPUs (Intel Xeon), summing to 60 s.", "r²SCAN+U relaxation, 5 runs (7 atoms): from 16 s (60 k-points, spin-polarised, 2 steps) to 67 s (96 k-points, spin-polarised, 13 steps) on 4 vCPUs (Intel Xeon), summing to 2.7 min.", "r²SCAN+U relaxation, 4 runs (spin-polarised): from 8 s (7 atoms, 360 k-points, 2 steps) to 27 s (14 atoms, 225 k-points, 2 steps) on 16 vCPUs, summing to 63 s.", "r²SCAN+U single point (7 atoms, 96 k-points, spin-polarised): 58 s on 4 vCPUs (Intel Xeon).", "r²SCAN+U single point with band energies, 3 runs (14 atoms, 225 k-points, spin-polarised): from 15 s (bands at 15 k-points) to 22 s (bands at 185 k-points) on 16 vCPUs (AMD EPYC), summing to 57 s.", "Together these used 81 vCPU-minutes."]}}